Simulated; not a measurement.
{"film": "amorphous In–Ga–Zn oxide (In:Ga:Zn = 1:3:6)", "defect": "one added H", "method": "Plane-wave PAW DFT in VASP 6.6.1, with the potentials In_d, Ga_d_GW, Zn, O and H, at 450 eV, in a periodic amorphous cell of about 72 metal atoms, made self-consistent at the one k-point (¼, ¼, ¼). Each run begins with a rough one in PBEsol, which in a charged cell gives a BRMIX warning, as it starts from neutral atoms. Every run is a single point at a structure that r²SCAN relaxed in our DFT code, in a cell that a learned potential had quenched. A defect's structure is a minimum from a search about one site. It needn't be the lowest there, nor its charge the stable one. The cell has one defect for about 100 O, and a uniform background cancels any charge. Its O are matched to the perfect film's by the least movement, which also names any vacant site, and a distance from the defect is from the nearest of that site and its H. r²SCAN and LAK are meta-GGAs, and HSE06 is a screened hybrid. A shift is a core electron's binding energy, as XPS sees it, less its element's mean in the perfect cell. An initial-state shift has no hole, and is that of the depth of r²SCAN's 1s level, for the metals too. A shift with the hole comes from the cost in total energy of taking an electron from one atom's O 1s, In 3d, Ga 2p or Zn 2p shell and out of the cell, while the valence electrons relax, without spin, and the atoms and the other core electrons are held. That cost less the 1s level's depth is set against its mean over eight O, or two atoms of that metal, drawn at random from the perfect cell, and the difference is added to the initial-state shift. A defect's cell is aligned with the perfect one on the levels of the half of the atoms that lie furthest from the defect. The atoms described are any hydroxyl's O, the nearest metal to any H on metal and, where electrons are trapped, the nearby metal or pair of metals whose spheres gain most s electrons in r²SCAN. Beside an H, those must also match the metals that hold the electrons in our DFT code. If that leaves no O or no metal, the most changed one is added, which is that within 4 Å whose 1s level the defect moves most, up or down. In, Ga and Zn count as bonded to O within 2.65, 2.35 and 2.5 Å, and to H within 2.45, 2.2 and 2.25, and H to O within 1.3.", "film's_making": "The film is modelled by 8 cubic, periodic and stoichiometric cells of 154 atoms, with no surface and no hydrogen of their own. A learned potential cooled each from a melt, at 10 K/ps from 1,900 to 700 K, at no pressure. r²SCAN relaxed the cells to zero pressure, though a cube keeps a shear stress of about 1 GPa, and aged them: it put a vacancy (neutral, and +2) or a proton at each O, or a hydride beside each metal atom, relaxed, undid that and relaxed again, and kept any form that was over 0.04 eV lower with no O–O or metal–metal bond. A wider search can still find lower ones. A sputtered or ALD film isn't made so, and its structure may differ.", "known_errors": "An initial-state shift can have the wrong sign beside a defect: in our first 450 or so defects, r²SCAN's hole added 0.4 to 1.0 eV at a hydroxyl, and took 0.3 to 1.0 eV from a metal with trapped electrons, 0.2 ± 0.1 from a hydride's metal and 0.1 ± 0.2 from an O beside a vacancy. Beside a charged defect that was alone, with no free carriers, the shifts would be roughly 0.2 eV higher for each positive charge and lower for each negative one, which can be 100% of them, and that isn't added. The few drawn atoms leave the zero of the shifts with a hole unsure by about 0.04 eV, or 8% of a shift of 0.5 eV. In five defects' cells, a cutoff of 600 eV or four k-points moved r²SCAN's shifts by at most 0.01 eV, or 2% of their mean size. Between gases, such shifts were within about 5% of those of PySCF with all electrons, though each metal had only two or three gases. No larger cell was tried, and no second code has repeated a film.", "lab_check": "Against hydroxyls' measured O 1s shifts in eight crystalline hydroxides and oxyhydroxides, r²SCAN's were 14% (0.16 eV) off on average, mostly too small, which passes our bar of 25%. LAK's and HSE06's were 12% off. In amorphous InGaZnO₄, ZnGa₂O₄ and ZnAl₂O₄, seven separations of O 1s from a metal's line, less the same in that metal's own oxide, were 92% (0.23 eV) off in r²SCAN, which misses that bar, though the sources themselves scatter by 0.1 to 0.3 eV. The shifts of metal–metal bonds in GaSe and InSe had the right sign and were 33% too small, but are too few for a test. No shift at a vacancy or a hydride was checked.", "series": "XPS shifts: added H atoms in amorphous In–Ga–Zn oxide (In:Ga:Zn = 1:3:6)", "cell": {"name": "cell 7, site 102", "atoms_with_no_defect": "In7 Ga21 Zn42 O84", "side_Å": 12.59, "film's_density_g/cm³": 5.44}, "charge": "−1", "hydrogen_is": "a hydroxyl", "atoms_within_4_Å_of_the_defect_or_described_below,_by_their_numbers_in_this_cell,_xyz_in_Å": "H 154: 0.00 0.00 0.00; O 78: 0.91 0.09 -0.33; O 90: -1.63 0.13 0.65; Zn 49: 2.00 0.11 1.29; Ga 21: -2.06 -0.89 -0.86; Zn 34: 1.22 1.78 -1.35; Zn 53: -1.52 2.13 0.32; O 108: 0.62 -0.51 2.51; Ga 10: -1.18 -0.51 2.31; O 76: -1.26 -2.49 -0.57; O 81: -1.76 0.10 -2.35; Zn 28: 2.30 -1.07 -1.63; O 92: -0.49 2.68 -1.44; O 137: 1.55 0.51 -2.78; O 126: -0.32 2.87 1.62; O 102: 3.06 -1.36 0.33; Zn 50: 1.57 2.74 1.39; Zn 65: -0.18 0.14 -3.49; Ga 9: 0.23 -3.52 -0.83; Zn 44: -2.21 1.94 -2.13; O 138: 1.39 -2.80 -2.09; O 141: 2.57 3.01 -0.46; O 140: -1.41 -2.31 2.93; Zn 46: 3.33 1.59 2.70", "about_this_form": ["Its H is bonded as at charge +1, and metals nearby trap the two further electrons. Except in Ga-rich films with no In, such forms nearly always lie over their site's form at +1 in HSE06, even with the Fermi level at the conduction edge.", "The film doesn't go back once this defect is undone, so its changes include a lasting rearrangement."], "atoms": [{"line": "O 1s of atom 78", "is": "a hydroxyl's O", "neighbours_(and_how_many_O_each_metal_has)": "Zn at 1.95 Å (3 O), Zn at 2.00 Å (4 O), Zn at 2.22 Å (5 O); H at 0.976 Å", "from_the_defect_Å": 0.98, "in_the_perfect_film": "Zn at 1.87 Å (3 O), Zn at 2.10 Å (4 O), Zn at 2.13 Å (4 O), Zn at 2.21 Å (4 O), Zn at 2.22 Å (5 O)", "moved_from_there_Å": 2.18, "initial-state_shift_in_r²SCAN_eV": 0.05, "of_which_the_change_from_the_perfect_film_eV": 0.21, "shift_with_the_hole_eV": {"r²SCAN": 0.57, "LAK": 0.67, "HSE06": 0.56}}, {"line": "Zn 2p of atom 46", "is": "a metal with a share of the trapped electrons", "neighbours": "O at 1.92, 1.92 and 2.33 Å; nearest metal Zn at 2.45 Å", "from_the_defect_Å": 4.58, "in_the_perfect_film": "O at 1.87, 1.92, 2.03 and 2.13 Å; nearest metal Zn at 2.80 Å", "moved_from_there_Å": 0.46, "s_electrons_gained_in_r²SCAN": 0.08, "initial-state_shift_in_r²SCAN_eV": 0.75, "of_which_the_change_from_the_perfect_film_eV": 0.75, "shift_with_the_hole_eV": {"r²SCAN": -0.05, "LAK": -0.1, "HSE06": -0.13}}, {"line": "Zn 2p of atom 50", "is": "a metal with a share of the trapped electrons", "neighbours": "O at 1.91, 2.00 and 2.12 Å; nearest metal Zn at 2.48 Å", "from_the_defect_Å": 3.45, "in_the_perfect_film": "O at 1.94, 2.04, 2.12, 2.22 and 2.22 Å; nearest metal Zn at 2.71 Å", "moved_from_there_Å": 0.9, "s_electrons_gained_in_r²SCAN": 0.08, "initial-state_shift_in_r²SCAN_eV": 0.79, "of_which_the_change_from_the_perfect_film_eV": 0.59, "shift_with_the_hole_eV": {"r²SCAN": 0.19, "LAK": 0.17, "HSE06": 0.15}}], "other_atoms_within_4_Å": {"columns": "the atom (and its neighbours), its distance from the defect in Å, its initial-state shift in r²SCAN, and the change in that from the perfect film, in eV", "rows": ["O 90 (Ga2Zn) 1.76 0.40 -0.01", "Zn 49 (3 O) 2.38 0.50 -0.17", "Ga 21 (4 O) 2.40 -0.14 0.05", "Zn 34 (4 O) 2.55 0.03 -0.35", "Zn 53 (4 O) 2.64 0.32 0.09", "O 108 (GaZn2) 2.64 -0.50 -0.56", "Ga 10 (4 O) 2.65 0.16 -0.11", "O 76 (Ga2Zn) 2.85 -0.24 -0.08", "O 81 (GaZn2) 2.94 -0.17 0.03", "Zn 28 (5 O, was 4 O) 3.01 0.13 -0.26", "O 92 (Zn4) 3.08 -0.36 -0.19", "O 137 (Zn4) 3.22 -0.21 -0.67", "O 126 (GaZn2) 3.31 -0.02 0.23", "O 102 (GaZn3) 3.37 0.16 -0.58", "Zn 65 (4 O) 3.50 0.08 -0.17", "Ga 9 (4 O) 3.63 -0.07 -0.03", "Zn 44 (4 O) 3.63 0.02 -0.06", "O 138 (Ga2Zn) 3.76 0.20 -0.10", "O 141 (GaZn3) 3.99 0.70 0.60", "O 140 (Ga3) 3.99 0.56 0.03"]}, "initial-state_shifts_in_r²SCAN_of_the_cell's_83_O_other_than_a_hydroxyl's": {"mean_change_from_the_perfect_film_of_the_11_within_4_Å_eV": -0.12, "greatest_eV": {"here": 0.7, "at_the_same_sites_in_the_perfect_film": 0.74}, "number_over_+0.8_eV": {"here": 0, "at_the_same_sites_in_the_perfect_film": 0}}, "rough_addition_to_the_shifts_beside_the_defect_if_it_were_alone,_with_no_background_or_free_carriers,_as_a_point_charge_in_the_film's_calculated_static_permittivity_eV": -0.23, "mean_seconds_for_one_hole_on_16_vCPUs,_with_the_last_two_starting_from_r²SCAN's_orbitals": {"the start in PBEsol": 175, "r²SCAN": 241, "LAK": 303, "HSE06": 2013}, "run_times": ["r²SCAN ground state, with core levels and field gradients, in VASP, 2 runs (154 to 155 atoms): 504 to 512 s each on 16 vCPUs (AMD EPYC, Intel Xeon).", "single points with a core hole in r²SCAN, then LAK, then HSE06, in VASP, 3 runs (155 atoms): 2,256 to 3,604 s each on 16 vCPUs (AMD EPYC, Intel Xeon).", "LAK ground state, with core levels and field gradients, in VASP (155 atoms): 437 s on 16 vCPUs (AMD EPYC).", "HSE06 ground state, with core levels and field gradients, in VASP (155 atoms): 2,718 s on 16 vCPUs (AMD EPYC)."]}